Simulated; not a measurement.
{"film": "amorphous In–Ga–Zn oxide (In:Ga:Zn = 4:2:3)", "defect": "an oxygen vacancy", "series": "Oxygen vacancies in amorphous In–Ga–Zn oxide (In:Ga:Zn = 4:2:3), from site to site", "method": "Plane-wave PAW DFT in our DFT code, at the one k-point (¼, ¼, ¼) and at the film's own fixed lattice. r²SCAN found the structures, with the middle of a smooth cutoff at 330 eV in the searches and then at 540 eV. HSE06, DD-PBE0 and HISS are single points at those structures, at 510 eV. DD-PBE0 has 1/ε∞ = 0.267 of exact exchange, by the film's calculated ε∞, and HISS is a double range-separated hybrid. An even number of electrons was relaxed without spin, and then tested for a lower magnetic state in r²SCAN, but in the hybrids only at saddles with a narrow gap. \"HSE06, relaxed\" is no single point, but has each structure converged again in HSE06. At each charge DFT relaxed starting structures about the site, and for a full shell that stayed there a learned potential proposed more. The lowest form at the site was taken, which needn't be the lowest in the cell. Where hops were searched, it then settled, step by step, into any lower minimum that it reaches with its electrons kept, either over less than 0.2 eV or, if that minimum is no hop away, by a way no higher than its lowest hop. Values are for the settled form unless they say otherwise. A vacancy lies at that O site of the perfect film which is left over when all O are matched to those by the least movement, so it can move while trapped electrons stay on some of the same metals. An ionised one often settles at another site, and its main level then includes that move. Annealing, which wasn't done, would let an ionised one find lower sites and the glass close up further about it, and so raise its levels. A formation energy has the Fermi level at the conduction edge, counts O from ½O₂ and H from ½H₂ at rest, and has Kumagai and Oba's correction for a charge's images. A level (q/q′) is the Fermi level at which those charges tie. Levels are counted from the same method's conduction edge in the perfect cell, with its atoms at rest, so a negative one is in the gap and a positive one in the band. That edge is at Γ, from a 2×2×2 mesh. Electrons that spread over more than a quarter of the atoms are the band's, and give no value. Atoms' shares and charges, lengths and harmonic wavenumbers are r²SCAN's. A free energy adds the ideal gas and three modes for each atom that comes or goes, and no other change in the film's vibrations or edges. To see whether the glass itself had relaxed, each full shell's form was undone, with any missing O put back in the best of up to 25 holes. A form one hop away wasn't, and may include such a gain. It's the end of one of the lowest few hops, and others may end lower. In, Ga and Zn count as bonded to O within 2.65, 2.35 and 2.5 Å, and to H within 2.45, 2.2 and 2.25. A bond to O is broken or made if it passes that by 0.15 Å on both sides. Coordinates are in Å from the O, the vacant site, the H or the middle of two H.", "film's_making": "The film is modelled by 6 cubic, periodic and stoichiometric cells of 168 atoms, with no surface and no hydrogen of their own. A learned potential cooled each from a melt, at 10 K/ps from 1,900 to 700 K, at no pressure. 2 more of this film's cells were dropped for beginning to crystallise. r²SCAN relaxed the cells to zero pressure, though a cube keeps a shear stress of about 1 GPa, and aged them: it put a vacancy (neutral, and +2) or a proton at each O, or a hydride beside each metal atom, relaxed, undid that and relaxed again, and kept any form that was over 0.04 eV lower with no O–O or metal–metal bond. A wider search can still find lower ones. A sputtered or ALD film isn't made so, and its structure may differ.", "known_errors": "At 34 sites r²SCAN's search was repeated with twice the effort and another seed. Of their 60 forms, 49 kept their energy within 0.05 eV. Seven came out lower, by up to 0.4 eV (about 30% of r²SCAN's gap), and four higher, by up to 0.75. Forms in five compositions were relaxed again in cells eight times as large, in r²SCAN at the lower cutoff and with no new search. Some bare vacancies then gave their electrons to the band, and fell by 0.4 to 1.5 eV (30% of r²SCAN's gap or more), so the small cell can hold forms that a film wouldn't. They were all three neutral ones whose filled level lay within 0.3 eV of the conduction edge, three of 13 from there to 0.7, and seven of nine at +1 within 0.6, but none of 13 deeper forms. With electrons kept at the defect, 39 levels moved by 0.05 eV (root mean square; 4% of that gap), and 81 formation energies by 0.06, but 20 others, in which more than five atoms move over 0.5 Å, by 0.18 (15%). At the same structures, 16 r²SCAN levels differed in VASP by 0.04 eV, and 40 formation energies by 0.07 (root mean squares; 3 and 5% of the gap). From each method's conduction edge, 29 levels lay on average 0.57 eV higher in r²SCAN than in the RPA with G₀W₀'s edge, and 0.40 higher in HSE06 (19 and 14% of G₀W₀'s gap). DD-PBE0's and HISS's differed from the RPA's by 2 and 5% of it (root mean squares), though their gaps are 17% wider. Where the ionised vacancy barely stays at its site, how far it settles depends on the search. ", "lab_check": "We found no measured thermodynamic level or formation energy of this defect in an amorphous film, so those and their trends with composition are unchecked. In crystalline ZnO, each method makes the vacancy deep, with no stable +1 charge, as is observed. Its filled level's depth there was 32% (1.0 eV) less than its absorption peak's energy in HSE06, which misses our bar of 0.8 eV, and 9 to 11% less in DD-PBE0 and HISS. With no bar set, 53 neutral vacancies' filled levels in amorphous InGaZnO₄ were compared with the mean optical depths of states in two sorts of transistor, which were put down to vacancies only by comparison with DFT. On average HSE06's were 17 and 31% too shallow, DD-PBE0's 36 and 13% too deep, and HISS's within 15%. HSE06's gap of amorphous InGaZnO₄ is 21% under measured ones, and DD-PBE0's and HISS's are 8 to 9% over.", "cell": {"atoms": "In32 Ga16 Zn24 O96", "side_Å": 12.93, "film's_density_g/cm³": 6.04}, "site": "cell 2, site 73 (In2Zn2), an O that was chosen at random, apart from its cell's others", "that_O_in_the_perfect_film": {"its_metals_(and_how_many_O_each_has)": "Zn at 2.09 Å (5 O), In at 2.10 Å (5 O), Zn at 2.13 Å (4 O), In at 2.14 Å (6 O)", "Bader_charge_e": -1.27, "electron's_potential_energy_over_the_mean_at_O_eV": -0.23, "atoms_within_3.5_Å_xyz": "O 0.00 0.00 0.00; Zn -1.75 -1.14 -0.07; In 1.90 -0.91 0.04; Zn -0.05 0.16 2.12; In 0.17 1.14 -1.81; O -1.66 -0.99 1.96; O 1.74 -0.69 2.15; O -2.90 0.45 -0.34; O 1.60 2.46 -0.56; O -0.81 -2.11 -2.02; O 1.80 -0.22 -2.47; O -1.48 2.54 -1.65; In -2.48 2.36 0.21; O 1.83 -2.92 -0.45"}, "cell's_gap_eV": {"r²SCAN": 1.25, "HSE06": 2.36, "DD-PBE0": 3.23, "HISS": 3.31, "HSE06, relaxed": 2.39}, "calculated_static_permittivity_in_the_correction": 13.1, "charges": [{"charge": "+2", "starting_structures": "27, of which 2 went to another place or bonding", "film's_change": {"furthest_move": "In by 1.04 Å", "move_over_0.5_Å": "1 In, 1 O and 1 Zn", "bonds_made": "1 In–O, 1 Ga–O and 1 Zn–O"}, "atoms_within_3.5_Å_xyz": "Zn -1.85 -1.36 -0.08; In 0.28 1.22 -2.12; Zn -0.01 -0.09 2.61; O -1.58 -0.95 1.86; O -2.74 0.38 -0.38; O -0.85 -1.94 -1.89; O 1.74 -0.60 2.20; O 1.54 2.40 -0.57; In 2.69 -1.39 0.57; O 1.78 -0.14 -2.65; O -1.39 2.49 -1.67; In -2.40 2.32 0.21; O 1.75 -2.96 -0.40", "formation_energy_eV": {"r²SCAN": 3.6, "HSE06": 3.78, "DD-PBE0": 4.54, "HISS": 4.85, "HSE06, relaxed": 3.82}, "of_which_the_images'_correction_in_r²SCAN_eV": 0.38, "a_lower_form_one_hop_away": {"hop": "the vacancy moves", "barrier_in_r²SCAN_eV": 0.5, "formation_energy_eV": {"r²SCAN": 2.81, "HSE06": 2.99, "DD-PBE0": 3.76, "HISS": 4.09, "HSE06, relaxed": 3.05}}}, {"charge": "+1", "starting_structures": "4, of which 1 gave electrons to the conduction band", "trapped_electrons": {"of_the_highest_filled_level": "In with 4 O has 22% (and gains 0.37 e), In with 5 O has 14% (and gains 0.25 e)", "closest_of_those_metals": "In–In at 3.10 Å, against 3.25 in the perfect film"}, "film's_change": {"furthest_move": "O by 0.63 Å", "move_over_0.5_Å": "1 O and 1 Zn", "bonds_broken": "1 Zn–O", "bonds_made": "1 Ga–O and 1 Zn–O"}, "trapped_electrons'_Kohn–Sham_level_eV": {"r²SCAN": -0.76, "HSE06": -1.35, "DD-PBE0": -2.14, "HISS": -1.95, "HSE06, relaxed": -1.31}, "formation_energy_eV": {"r²SCAN": 3.9, "HSE06": 3.96, "DD-PBE0": 4.38, "HISS": 4.79, "HSE06, relaxed": 3.98}, "of_which_the_images'_correction_in_r²SCAN_eV": 0.1}, {"charge": "0", "starting_structures": "35, of which 2 gave electrons to the conduction band", "trapped_electrons": {"of_the_highest_filled_level": "In with 3 O has 22% (and gains 0.68 e), In with 5 O has 13% (and gains 0.41 e)", "closest_of_those_metals": "In–In at 2.84 Å, against 3.25 in the perfect film"}, "film's_change": {"furthest_move": "O by 0.61 Å", "move_over_0.5_Å": "1 O and 1 Zn", "bonds_made": "1 Zn–O"}, "atoms_within_3.5_Å_xyz": "In 1.59 -0.64 -0.04; In 0.22 1.05 -1.87; Zn -1.79 -1.31 -0.09; Zn 0.02 -0.07 2.62; O -1.57 -0.94 1.88; O 1.72 -0.68 2.08; O -2.79 0.39 -0.36; O -0.87 -2.06 -1.99; O 1.61 2.54 -0.53; O 1.80 -2.77 -0.42; O -1.44 2.50 -1.66; In -2.43 2.33 0.20; O 1.86 -0.04 -2.90", "trapped_electrons'_Kohn–Sham_level_eV": {"r²SCAN": -0.65, "HSE06": -1.26, "DD-PBE0": -2.04, "HISS": -1.79, "HSE06, relaxed": -1.3}, "formation_energy_eV": {"r²SCAN": 3.55, "HSE06": 3.33, "DD-PBE0": 3.38, "HISS": 3.81, "HSE06, relaxed": 3.32}, "a_lower_form_one_hop_away": {"hop": "the vacancy moves", "barrier_in_r²SCAN_eV": 1.39, "formation_energy_eV": {"r²SCAN": 2.88, "HSE06": 2.69, "DD-PBE0": 2.72, "HISS": 3.03, "HSE06, relaxed": 2.69}}}], "level_(+2/0)_from_the_conduction_edge_eV": {"r²SCAN": -0.03, "HSE06": -0.22, "DD-PBE0": -0.58, "HISS": -0.52, "HSE06, relaxed": -0.25}, "that_level_with_the_lower_forms_one_hop_away_eV": {"r²SCAN": 0.04, "HSE06": -0.15, "DD-PBE0": -0.52, "HISS": -0.53, "HSE06, relaxed": -0.18}, "stable_charge_at_the_conduction_edge,_before_any_hop": {"r²SCAN": "0", "HSE06": "0", "DD-PBE0": "0", "HISS": "0", "HSE06, relaxed": "0"}, "those_methods_agree_on_it": true, "levels_with_every_charge_at_the_chosen_site_eV": {"(+2/+1)": {"r²SCAN": 0.3, "HSE06": 0.18, "DD-PBE0": -0.17, "HISS": -0.06, "HSE06, relaxed": 0.16}, "(+1/0)": {"r²SCAN": -0.35, "HSE06": -0.63, "DD-PBE0": -1.0, "HISS": -0.99, "HSE06, relaxed": -0.66}}, "correlation_energy_U_there,_the_second_electron's_level_less_the_first's_eV": {"r²SCAN": -0.65, "HSE06": -0.81, "DD-PBE0": -0.83, "HISS": -0.93, "HSE06, relaxed": -0.82}, "notes": ["In r²SCAN, the other charge is the stable one after that hop."], "note_on_the_runs": "A run of rough relaxations has up to four, with the time of all and the steps of the longest.", "run_times": ["rough r²SCAN relaxations of a search, in our DFT code, 22 runs (167 to 168 atoms): 41 to 429 s each on 8 vCPUs (AMD EPYC).", "relaxations with a learned potential, and not DFT, 2 runs (167 atoms): 6 to 7 s each on one shared H100.", "r²SCAN relaxation and single point, in our DFT code, 4 runs (167 to 168 atoms): 190 to 587 s each on 8 vCPUs (AMD EPYC).", "single points in HSE06, DD-PBE0, HISS, with the search for lower states, in our DFT code, 4 runs (167 to 168 atoms): 37 to 155 s each on one H200.", "HSE06 relaxation and single point, in our DFT code, 4 runs (167 to 168 atoms): 26 to 67 s each on one H200.", "rough r²SCAN relaxations of a search, in our DFT code (167 atoms): 385 s on 4 vCPUs (Intel Xeon).", "the molecule O₂ in each method, in our DFT code (2 atoms): 291 s on 8 vCPUs (AMD EPYC).", "r²SCAN force constants by finite differences, in our DFT code (168 atoms): 164 s on 8 vCPUs (AMD EPYC).", "single points in r²SCAN, HSE06, DD-PBE0, HISS, with the search for lower states, in our DFT code (168 atoms): 125 s on one H200.", "single points in HSE06, with the search for lower states, in our DFT code (168 atoms): 36 s on one H200."]}